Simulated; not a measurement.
{"formula": "Mg3BiN", "space_group": "Pm-3m", "property": "point defect", "of": {"defect": "Tm on Mg's site"}, "method": {"name": "r²SCAN supercell at one k-point, searched from several starting structures in PBEsol, corrected for its size, and set against HSE06's band edges, with the 4f electrons of Tm held in the core, as many as Tm³⁺ has", "program": "VASP 6.6.1, with our DFT code for the band edges and the permittivity, and pydefect 0.10.1 for the correction", "known_error": "This sort of defect wasn't checked systematically, but donors' levels deeper than 0.1 eV were 0.4 eV from measured ones on average, and anion vacancies' 0.6 eV; any level at which the 4f shell of Tm gains or loses an electron is missing, and so is any charge that needs one; formation energies were 0.5 eV off for Schottky and Frenkel pairs, nearly all in halides, and a like calculation of neutral oxygen vacancies was 0.8 eV off."}, "notes": ["Charges from +1 to −1 were calculated, in a supercell of 50 atoms whose images lie 9.8 Å apart. There, at one mean-value k-point, away from Γ, VASP relaxed nine defect structures with PBEsol, and then, with r²SCAN, the best at each charge that the defect held. A relaxation stops, often at its first step in the second functional, once it is predicted to gain under 4 meV more in the first or 8 meV in the second, and that gain is counted. One that runs out of steps may have up to 50 meV left. The size correction (after Kumagai and Oba) uses a static permittivity of 27.", "Only the nearest neighbours are listed, so longer bonds may be left out.", "The remaining notes are on the crystal's structure and ground state.", "Without spin–orbit coupling, the gap in r²SCAN of a compound of Pb, Bi or Po can be far wider than the real one, as it is in PbTe and Bi₂Te₃.", "With spin–orbit coupling a gap in r²SCAN is usually too narrow, so it needn't be nearer the real one than the gap without."], "caution": "Some of these results are doubtful; see the notes after them.", "values": {"host_band_gap_eV": 1.26, "stable_charges": [1, 0], "transition_levels": [{"charges": "+1/0", "above_valence_band_eV": 1.26, "below_conduction_band_eV": 0.0, "kind": "shallow donor"}], "formation_energy_with_fermi_level_at_valence_band_top_eV": {"+1": -0.26, "0": 1.0}, "formation_energy_with_fermi_level_in_mid_gap_eV": 0.37, "growth_for_these_energies": {"favours_the_defect": "most", "chemical_potentials_from_elements_at_0_K_eV": {"Tm": -1.91, "Mg": 0.0}, "in_equilibrium_with": ["elemental Mg", "solid Mg₃Bi₂ from the Materials Project", "solid TmN from the Materials Project"]}}, "structure": {"cell": {"a": 4.396}, "sites": [["Mg", "3c", 0, 0.5, 0.5], ["Bi", "1a", 0, 0, 0], ["N", "1b", 0.5, 0.5, 0.5]], "relaxed_in": "r²SCAN", "starting_structure": "a calculated one from the Open Quantum Materials Database"}, "ground_state": {"method": "r²SCAN", "program": "our DFT code", "energy_above_hull_meV_per_atom": 0, "magnetic_order": "none"}, "notes_on_the_results": {"notes": ["Aligned by the mean electrostatic potential, HSE06's valence-band top lies 0.27 eV below r²SCAN's, and its conduction-band bottom 0.08 eV below r²SCAN's, whose gap is 1.07 eV with the supercell's settings. These values leave out spin–orbit coupling, which narrows the ground state's gap by 0.41 eV. Unless it is said below, a deep level stays put while those edges move, so its depth changes by that edge's shift.", "The level (+1/0) is shallow: no deeper state of its electron was found by a search that began in PBEsol, and a hydrogen-like model with a calculated band mass of 0.23 free-electron masses binds it by under 0.01 eV.", "At a charge of +1, it has 2 N at 2.28 Å and 4 Bi at 3.13 Å, where Mg had 2 N at 2.20 Å and 4 Bi at 3.11 Å.", "The 4f electrons of Tm are held in the core, so any band edge, level or trapping that they would bring is left out. At a charge of −1 the extra electrons spread widely from each of the search's usual starting structures that settled in PBEsol, whose conduction band lies too low. So three distorted starting structures were relaxed again at a k-point where that band lies 0.35 eV higher. None gave a settled structure with those electrons localised in the gap. A DX centre isn't ruled out.", "With the Fermi level at the valence-band top, the formation energy is 3.19 eV at a charge of −1. By these runs that charge is never stable, and in a larger cell the defect may not keep it.", "N₂ is taken as no richer than at 1000 K and 1 bar, and all else is at 0 K. With the Fermi level less than 0.26 eV above the valence-band top its energy is below zero, so it would form until it had pushed the Fermi level back."]}, "run_times": {"this_property": ["Our DFT code, r²SCAN single point (5 atoms, 108 k-points): 5 s on 4 vCPUs (AMD EPYC).", "Our DFT code, HSE06 single point with band energies (5 atoms, 256 k-points, bands at 3 k-points): 24 s on 16 vCPUs (Intel Xeon).", "Our DFT code, r²SCAN single point with band energies (5 atoms, 256 k-points, bands at 4 k-points): 8 s on 4 vCPUs (Intel Xeon).", "Our DFT code, r²SCAN DFPT Γ-point phonons, permittivity and Born charges with their ground state (5 atoms, 256 k-points, 2,048-point k-mesh for the density and further k-points of its own for the field's response): 2.0 min on 4 vCPUs (Intel Xeon).", "pydefect, finite-size charge corrections, 9 runs: 2 s each on 4 vCPUs (Intel Xeon), summing to 18 s.", "Its runs, timed or not, include those on the perfect crystal, and any on an element, but not those behind its hull of competing phases."]}}